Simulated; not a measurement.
{"formula": "CuSb3(PO4)6", "space_group": "R3", "property": "orbital make-up of the electronic states", "method": {"name": "r²SCAN, with Löwdin's projections of the states", "program": "our DFT code", "known_error": "In our tests on 61 crystals, our DFT code and VASP agreed within 0.05 eV on a centre and 1 point on a share nine times in ten, but another choice of orbitals often changes a share by 10 to 60% of itself, and typically moves a centre by 0.1 eV, or by 0.3 for an early metal's d and 0.7 for a metal's p."}, "notes": ["Our DFT code projects the states on free atoms' orbitals, made orthogonal by Löwdin's method, and our own script averages over energy, so counts and shares are approximate.", "A shell's centre is the mean energy of the middle 80% of its filled states, over all its element's atoms, and its marks are the means around their 10% and 90% points. Its count includes its share of the bonds, so a formally empty shell has one too.", "What a shell has below the lowest energy that is counted, as in the 2s bands of N, O and F, is left out, so its count can be short.", "Energies are from the valence-band top, and states are counted down to −12 eV, or −17 for Sb 5s. A shell may have gaps between its marks, so its centre is a mean and needn't be a level. Weight in a distant band can pull a mark far out, and the centre too.", "The shares of the highest filled and the lowest empty state are means over any states that are degenerate with them. Those within 0.3 eV can differ, since a flatter band nearby can outweigh that state.", "The rest of the states lies in shells that aren't named, such as most elements' outer s, or in no orbital, as between the atoms. Most metals' empty p shells aren't projected on, so their neighbours' counts and shares take in part of that weight.", "These states are calculated without spin–orbit coupling, which would split Sb 5p.", "The remaining notes are on the crystal's structure and ground state.", "r²SCAN can choose the wrong magnetic order, or give one to a crystal that really has none."], "caution": "The crystal's structure or ground state is in some doubt; see the notes after the results.", "structure": {"cell": {"a": 8.249, "c": 22.211}, "sites": [["Cu", "3a", 0, 0, 0.0042], ["Sb", "3a", 0, 0, 0.213], ["Sb", "3a", 0, 0, 0.498], ["Sb", "3a", 0, 0, 0.7059], ["P", "9b", 0.0036, 0.2839, 0.1026], ["P", "9b", 0.0052, 0.7126, 0.6065], ["O", "9b", 0.0849, 0.2223, 0.7563], ["O", "9b", 0.0005, 0.8019, 0.5456], ["O", "9b", -0.0335, 0.7989, 0.2668], ["O", "9b", 0.0887, 0.2221, 0.0544], ["O", "9b", 0.1439, 0.4616, 0.8309], ["O", "9b", 0.1963, 0.7526, 0.322], ["O", "9b", 0.1311, 0.4969, 0.1114], ["O", "9b", 0.2011, 0.7589, 0.6198]], "relaxed_in": "r²SCAN", "starting_structure": "a calculated one from the Materials Project"}, "values": {"filled_shells": {"Cu 3d": {"electrons_per_atom": 8.8, "centre_eV": -3.22, "lower_mark_eV": -5.7, "upper_mark_eV": -1.0}, "Sb 5s": {"electrons_per_atom": 0.6, "centre_eV": -10.44, "lower_mark_eV": -11.6, "upper_mark_eV": -5.2}, "Sb 5p": {"electrons_per_atom": 1.1, "centre_eV": -7.06, "lower_mark_eV": -9.2, "upper_mark_eV": -3.1}, "P 3p": {"electrons_per_atom": 1.1, "centre_eV": -5.36, "lower_mark_eV": -8.3, "upper_mark_eV": -2.2}, "O 2p": {"electrons_per_atom": 5.0, "centre_eV": -3.03, "lower_mark_eV": -7.5, "upper_mark_eV": -0.6}}, "shares_within_0.3_eV_of_the_valence_band_top_percent": {"O 2p": 92, "Cu 3d": 5, "P 3p": 1, "the rest": 2}, "shares_within_0.3_eV_of_the_conduction_band_bottom_percent": {"Cu 3d": 52, "O 2p": 39, "P 3p": 2, "the rest": 7}, "shares_of_the_highest_filled_state_percent": {"O 2p": 85, "Cu 3d": 11, "P 3p": 1, "the rest": 3}, "shares_of_the_lowest_empty_state_percent": {"Cu 3d": 51, "O 2p": 40, "P 3p": 2, "Sb 5s": 1, "the rest": 7}, "other_spins_edge_below_the_valence_band_top_eV": 0.08, "other_spins_edge_above_the_conduction_band_bottom_eV": 2.08, "top_and_bottom_have_opposite_spins": true}, "ground_state": {"method": "r²SCAN", "program": "our DFT code", "energy_above_hull_meV_per_atom": 0, "magnetic_order": "ferromagnetic", "kind_of_order_is_decided_in_this_method": false}, "notes_on_the_results": {"notes": ["The remaining notes are on the crystal's structure and ground state.", "The crystal's relaxation moved far from the starting structure.", "Learned potentials relaxed some other structures of this formula and put them higher, and DFT didn't calculate them, so one may still be lower.", "The magnetic order is undecided, since the lowest states are too close to rank with confidence. The spins lie 8.2 Å or more apart and hardly couple, so they would be paramagnetic at all but the lowest temperatures.", "Without a U, the gap in r²SCAN of a compound with moments on an open d shell can be several times too narrow."]}, "run_times": {"this_property": ["Our DFT code, r²SCAN single point with density of states (34 atoms, 4×4×4 k-mesh, 8×8×8 k-mesh for the density of states, spin-polarised): 3.0 min on 16 vCPUs (AMD EPYC)."]}}